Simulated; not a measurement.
{"formula": "RhAl", "space_group": "Pm-3m", "property": "surface energy and work function", "of": {"face": "(1 1 1)", "terminations": ["Al, with Rh at 0.86 Å beneath it as cut", "Rh, with Al at 0.86 Å beneath it as cut"]}, "method": {"name": "r²SCAN on a slab", "program": "dft", "known_error": "In our r²SCAN tests, work functions were 0.2 eV too low on average and up to 0.7 (37 faces of 16 crystals), and five elements' mean surface energies within 21% of measurement; compounds' are untested."}, "notes": ["The surface stress is rough: in our test on one face of a metal, it went from 0.8 to 1.9 N/m with the mesh and the thickness.", "The cut breaks 39.1 Rh–Al (2.58 Å), 19.5 Al–Al (2.98 Å) and 19.5 Rh–Rh (2.98 Å) bonds per nm², for the two new faces together.", "The slab's two sides differ, so its energy and stress are their means, and any pair of numbers is in the order of the terminations.", "The slab is bare and stoichiometric. A learned potential (PET-OMat) chose its cut and starting positions, from which r²SCAN relaxed it, with its middle held. A reconstruction may have been missed, and no other thickness was tried."], "structure": {"cell": {"a": 2.978}, "sites": [["Rh", "1a", 0, 0, 0], ["Al", "1b", 0.5, 0.5, 0.5]], "relaxed_in": "r²SCAN", "starting_structure": "a calculated one from the Materials Project", "slab": {"atoms": 18, "thickness_A": 15.5, "surface_cell": {"a": 4.21, "b": 4.21, "gamma": 60.0}}}, "values": {"mean_surface_energy_J_per_m2": 2.46, "work_function_eV": [4.64, 4.6], "mean_tensile_surface_stress_averaged_over_directions_N_per_m": 2.5, "outer_atoms_move_out_from_slab_middle_A": [{"Al": -0.08}, {"Rh": -0.19}]}, "ground_state": {"method": "r²SCAN", "program": "dft", "energy_above_hull_meV_per_atom": 0, "magnetic_order": "none"}, "notes_on_the_results": {"notes": ["Another cut of this face gives 2.41 J/m²."]}, "run_times": {"this_property": ["The learned potential PET-OMat, screening and relaxations of candidate slabs, 3 runs (at most 112 atoms): from 20 s (1 face) to 48 s (7 faces) on 16 vCPUs, summing to 88 s.", "r²SCAN relaxation in a fixed cell, 5 runs (cell with vacuum): from 17 s (14 atoms, 117 k-points, 3 steps) to 73 s (36 atoms, 45 k-points, 3 steps) on 16 vCPUs, summing to 3.5 min.", "r²SCAN single point, 5 runs (cell with vacuum): from 14 s (18 atoms, 169 k-points) to 33 s (36 atoms, 104 k-points) on 16 vCPUs, summing to 96 s.", "r²SCAN single point, 4 runs: from 8 s (2 atoms, 6,422 k-points) to 24 s (4 atoms, 3,952 k-points) on 4 vCPUs (AMD EPYC), summing to 53 s.", "Together these used 1.8 vCPU-hours.", "These runs were for 5 cuts of its faces together."]}}